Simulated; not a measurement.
{"formula": "CaPd2Al2", "space_group": "I4/mmm", "property": "orbital make-up of the electronic states", "method": {"name": "r²SCAN, with Löwdin's projections of the states", "program": "our DFT code", "known_error": "In our tests on 61 crystals, our DFT code and VASP agreed within 0.05 eV on a centre and 1 point on a share nine times in ten, but another choice of orbitals often changes a share by 10 to 60% of itself, and typically moves a centre by 0.1 eV, or by 0.3 for an early metal's d and 0.7 for a metal's p."}, "notes": ["Our DFT code projects the states on free atoms' orbitals, made orthogonal by Löwdin's method, and our own script averages over energy, so counts and shares are approximate.", "A shell's centre is the mean energy of the middle 80% of its filled states, over all its element's atoms, and its marks are the means around their 10% and 90% points. Its count includes its share of the bonds, so a formally empty shell has one too.", "Energies are from the Fermi level, and states are counted down to −12 eV, or −17 for Al 3p. A shell may have gaps between its marks, so its centre is a mean and needn't be a level. Weight in a distant band can pull a mark far out, and the centre too.", "Densities of states are of both spins, and are converged to about 5%, except beside narrow peaks and in dips. Those at the Fermi level are averaged over about 0.1 eV, so beside a steep edge they take in its tail.", "The rest of the states lies in shells that aren't named, such as most elements' outer s, or in no orbital, as between the atoms. Most metals' empty p shells aren't projected on, so their neighbours' counts and shares take in part of that weight.", "The empty d shell of Ca is projected on for the shares, and not for the counts.", "The d shell of Ca is wide enough to take in part of the neighbours' states, so its weight at the Fermi level can be too high."], "caution": "The crystal's structure or ground state is in some doubt; see the notes after the results.", "structure": {"cell": {"a": 4.28, "c": 20.642}, "sites": [["Ca", "4e", 0, 0, 0.1269], ["Pd", "4d", 0, 0.5, 0.25], ["Pd", "4e", 0, 0, 0.4308], ["Al", "4c", 0, 0.5, 0], ["Al", "4e", 0, 0, 0.3113]], "relaxed_in": "r²SCAN", "starting_structure": "a calculated one from the Alexandria database"}, "values": {"filled_shells": {"Pd 4d": {"electrons_per_atom": 9.4, "centre_eV": -3.8, "lower_mark_eV": -5.2, "upper_mark_eV": -2.6}, "Al 3p": {"electrons_per_atom": 2.3, "centre_eV": -2.87, "lower_mark_eV": -6.0, "upper_mark_eV": -0.4}}, "states_at_the_fermi_level_per_eV_per_atom": 0.48, "mean_states_per_eV_per_atom_in_ranges_from_the_fermi_level": {"−1.5 to 0 eV": 0.37, "−0.3 to 0 eV": 0.45, "0 to 0.3 eV": 0.56, "0 to 1.5 eV": 0.46}, "shares_at_the_fermi_level_percent": {"Al 3p": 47, "Pd 4d": 20, "Ca 3d": 17, "the rest": 16}, "states_at_the_fermi_level_per_eV_per_atom_of_its_element": {"Ca 3d": 0.41, "Pd 4d": 0.24, "Al 3p": 0.57}}, "ground_state": {"method": "r²SCAN", "program": "our DFT code", "energy_above_hull_meV_per_atom": 47, "magnetic_order": "none"}, "notes_on_the_results": {"notes": ["Within 1.5 eV of the Fermi level the density of states, per eV and atom and averaged over about 0.1 eV, is highest (0.58) at +0.20 eV. Within 1.5 eV of the Fermi level it is lowest (0.27) at −1.40 eV.", "The remaining notes are on the crystal's structure and ground state.", "Another structure of this formula, one from Alexandria in space group P4/nmm, lies 18 meV per atom below the crystal."]}, "run_times": {"this_property": ["Our DFT code, r²SCAN single point with density of states, 2 runs (10 atoms, 9×9×9 k-mesh, 16×16×16 k-mesh for the density of states): 20 to 21 s each on 16 vCPUs (AMD EPYC).", "Of these, the runs added for the analysis of the shells (methods run: r²SCAN) used 5.6 vCPU-minutes.", "Of these, the runs added for the analysis of the Fermi level (methods run: r²SCAN) used 5.3 vCPU-minutes.", "A calculation may also rest on runs that weren't added for it."]}}